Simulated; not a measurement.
{"formula": "Ca5P2", "space_group": "C2/c", "property": "electric field gradients and quadrupole couplings", "method": {"name": "r²SCAN+rVV10", "program": "dft", "known_error": "In our tests on 74 crystals, none a known magnet or with a U, 83 quadrupole couplings lay typically 10% from the measured ones, but small ones can be far off, and in four salts with nearly degenerate d orbitals Fe's Mössbauer splittings were mostly 1.6 to 3 times too large."}, "notes": ["The gradients are for atoms at rest. Vzz is the tensor's principal value of largest size. A coupling is the size of eQVzz/h, for the isotope's tabulated quadrupole moment Q (Stone, IAEA, INDC(NDS)-0833, 2021). A site's number counts its element's sites in the structure's order.", "The gradients are those of the magnetic state, whose order, uneven filling of the orbitals or slight distortion can give a site a gradient or an asymmetry that the structure's symmetry forbids. Where it makes a site's atoms differ, the largest is given. An NQR line leaves out the hyperfine field of that order, which would split it."], "caution": "Some of these results are doubtful; see the notes after them.", "values": {"sites": {"Ca1": {"Vzz_1e21_V_per_m2": -1.48, "asymmetry": 0.95, "Vzz_axis": "at 77° to its shortest bond (to P)", "isotope": "43Ca", "quadrupole_coupling_size_MHz": 1.46, "highest_NQR_line_MHz": 0.283}, "Ca2": {"Vzz_1e21_V_per_m2": -3.18, "asymmetry": 0.25, "Vzz_axis": "towards a neighbouring P", "isotope": "43Ca", "quadrupole_coupling_size_MHz": 3.13, "highest_NQR_line_MHz": 0.667}, "Ca3": {"Vzz_1e21_V_per_m2": 0.68, "asymmetry": 0.65, "Vzz_axis": "at 78° to its shortest bond (to P)", "isotope": "43Ca", "quadrupole_coupling_size_MHz": 0.675, "highest_NQR_line_MHz": 0.138}, "P": {"Vzz_1e21_V_per_m2": -1.97, "asymmetry": 0.75}}}, "structure": {"cell": {"a": 15.923, "b": 6.588, "c": 7.604, "beta": 96.56}, "sites": [["Ca", "4e", 0, 0.0871, 0.25], ["Ca", "8f", 0.0909, 0.398, 0.9164], ["Ca", "8f", 0.2174, 0.0723, 0.3223], ["P", "8f", 0.1045, 0.1974, 0.583]], "relaxed_in": "r²SCAN+rVV10", "starting_structure": "a calculated one from the Alexandria database"}, "ground_state": {"method": "r²SCAN+rVV10", "program": "dft", "energy_above_hull_meV_per_atom": 82, "magnetic_order": "ferromagnetic", "kind_of_order_is_decided_in_this_method": false}, "notes_on_the_results": {"notes": ["At P, a coarser mesh of k-points may change the gradient by up to a quarter, or by 0.04 × 10²¹ V/m² where it is small.", "Where the asymmetry is near 1, Vzz's sign and axis say little.", "The remaining notes are on the crystal's structure and ground state.", "The magnetic order is undecided, since a rougher run with opposed spins, which are slight within the atomic spheres, ended near or below parallel spins and wasn't followed up. DFT often gives a metal weak moments that the real one lacks, so this one's may not be real."]}, "run_times": {"this_property": ["r²SCAN+rVV10 single point with electric field gradients, 2 runs (14 atoms, spin-polarised): 87 s (240 k-points) and 2.4 min (480 k-points) on 16 vCPUs (AMD EPYC)."]}}